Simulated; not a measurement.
{"material": "P6₃/mmc Hf(0001) on R-3m Bi₃Se₄(0001)", "family": "joints between two conductors", "design": {"substrate": "Bi3Se4", "film": "Hf", "fit": 1}, "method": "One abrupt interface between two stoichiometric slabs in vacuum, at 0 K, with the film strained to the substrate. Indices are on the axes of each space group's standard setting. Each crystal was relaxed beforehand in r²SCAN+rVV10 in VASP. The learned potential PET-MAD ranked its faces and endings, and with D3 chose the arrangement, and but for magnetic metals and some other magnets set the film's thinning and inner displacements and each slab's far face, which DFT holds as they are. r²SCAN+rVV10 in our DFT code (PAW, 480 eV, dipole correction) relaxed up to 6 Å on each side of the interface, and the same atoms of each slab alone, for up to three pairs of endings. The values are those of the pair with the highest work of separation less the cost of its two cuts, which is the potential's less what the bare slabs gain in DFT.", "check_against_measurements": {"summary": "The works were compared with published values for 30 pairs. The 6 pairs of solid elements, whose values rest on estimated surface energies, were 0.27 J/m² off (root mean square), but the 24 of a metal on a carbide, nitride or boride, mostly measured as liquid drops and then raised by 28% (the median by which the solid metals' calculated surface energies exceed their liquids' measured surface tensions), were 1.3 J/m² too high on average, and their differences hardly beat predicting none (1.15 against 1.26 J/m²). The work functions of 41 faces, nearly all of elements, were 0.31 eV off, and 0.11 eV too low on average. Works between other compounds, and the distance, are unchecked. About a fifth of the library was added after this comparison: most of its magnets, ordered alloys and semimetals, every crystal of over 24 atoms, and those with Pr, Nd or a noble gas.", "properties": {"work of separation": {"bar": "missed, with an error in a change of 1.18 J/m², against a bar of 0.45 and 1.44 for predicting no change", "least_change_taken_as_resolved": "1.45 J/m²"}, "contact potential": {"bar": "missed, with an error in a change of 0.41 eV, against a bar of 0.30 and 0.82 for predicting no change", "least_change_taken_as_resolved": "0.45 eV"}}}, "warnings": ["Nothing tests how far the two crystals would react in time, or whether this interface could be grown. Other faces, endings or oxygen contents can give very different values."], "caution": "Some of these results are doubtful; see the notes after them.", "substrate": {"formula": "Bi3Se4", "space_group": "R-3m", "lattice_lengths_A": [4.327, 4.327, 37.874], "face": "(0001)", "cells_in_the_ending": 1, "outer_planes_before_relaxing": "Se, Bi at 1.4 Å", "on_the_relaxed_bare_face": "each element's outermost atom lies at a depth of 0.0 Å for Se and 1.4 Å for Bi", "bare_work_function_eV": 4.7}, "film": {"formula": "Hf", "space_group": "P6_3/mmc", "lattice_lengths_A": [3.183, 3.183, 5.022], "face": "(0001)", "cells_in_the_ending": 1, "outer_planes_before_relaxing": "Hf, Hf at 2.5 Å", "note": "The lattice lengths are the unstrained crystal's, and the bare levels the strained film's.", "bare_work_function_eV": 4.64}, "fit": "13 cells of Hf(0001) on 7 of Bi₃Se₄(0001), with [2-750] along [41-50], in 113.5 Å² and 114 atoms; the film is strained by −0.2% and −0.2% in the plane and +0.1% along its normal", "values": {"work_of_separation_J_per_m2": 3.1, "shortest_distance_across_A": 2.6, "contact_potential_eV": -0.06}, "standard_errors": {}, "definitions": {"work_of_separation_J_per_m2": "The energy to part the interface into two relaxed slabs, with the film still strained.", "shortest_distance_across_A": "The shortest distance between an atom of the substrate and one of the film.", "contact_potential_eV": "The film's work function less the substrate's, on the bare faces that join."}, "search": ["the learned potential PET-MAD, with D3's dispersion, relaxed 32 placings, and has a work of separation of 3.17 J/m² for this one", "Bi₃Se₄ ends, before relaxing and in one cell of its face, in Se, Bi at 1.4 Å", "Hf ends, before relaxing and in one cell of its face, in Hf, Hf at 2.5 Å"], "other_endings": [], "bonding": "shortest distance across 2.60 Å (Hf–Se, the film's atom first); contacts within 1.17 times their covalent radii and 0.7 Å of both atoms' shortest: Hf–Se 18.5 per nm² at 2.60–2.82 Å, Hf–Bi 10.6 per nm² at 2.99–3.29 Å", "structure": {"cell_A": [[-2.164, 11.242, 0.0], [-8.654, -7.495, 0.0], [0.0, 0.0, 35.84]], "symbols": "Se Bi Se Bi Se Bi Se Se Bi Se Bi Se Bi Se Se Bi Se Bi Se Bi Se Se Bi Se Bi Se Bi Se Se Bi Se Bi Se Bi Se Se Bi Se Bi Se Bi Se Se Bi Se Bi Se Bi Se Hf Hf Hf Hf Hf Hf Hf Hf Hf Hf Hf Hf Hf Hf Hf Hf Hf Hf Hf Hf Hf Hf Hf Hf Hf Hf Hf Hf Hf Hf Hf Hf Hf Hf Hf Hf Hf Hf Hf Hf Hf Hf Hf Hf Hf Hf Hf Hf Hf Hf Hf Hf Hf Hf Hf Hf Hf Hf Hf Hf Hf Hf Hf Hf Hf", "substrate_atoms": 49, "positions_from_the_learned_potential_A": [[-4.33, 0.0, 6.58], [-6.49, -1.25, 7.98], [-4.33, -2.5, 9.96], [-6.49, -3.75, 11.59], [-6.37, -1.16, 13.14], [-4.38, -2.63, 16.48], [-7.57, -2.43, 17.29], [-6.49, 3.75, 6.58], [-8.65, 2.5, 7.98], [-6.49, 1.25, 9.96], [-8.65, -0.0, 11.59], [-8.57, 2.58, 13.11], [-6.63, 1.23, 14.99], [-8.81, 0.65, 17.3], [-2.17, 3.75, 6.58], [-4.33, 2.5, 7.98], [-2.16, 1.25, 9.96], [-4.33, -0.0, 11.59], [-4.53, 2.3, 13.3], [-2.28, 1.91, 16.9], [-5.29, 0.28, 17.36], [-4.33, 7.5, 6.58], [-6.49, 6.25, 7.98], [-4.33, 5.0, 9.96], [-6.49, 3.75, 11.59], [-6.57, 6.3, 13.02], [-5.25, 5.82, 16.53], [-6.8, 3.26, 17.26], [-6.49, -3.75, 6.58], [-8.65, -5.0, 7.98], [-8.65, 5.0, 9.96], [0.0, 0.0, 11.59], [-8.66, -4.98, 13.09], [-6.16, -5.11, 16.49], [-10.32, 3.85, 17.39], [-8.66, 0.0, 6.58], [-2.16, 6.25, 7.98], [-8.65, -2.5, 9.96], [-2.16, 3.75, 11.59], [-3.3, 5.56, 13.47], [-9.53, -1.18, 14.38], [-2.23, 5.26, 17.37], [-0.0, 0.0, 6.58], [-2.16, -1.25, 7.98], [-2.16, 8.74, 9.96], [-4.33, 7.49, 11.59], [-2.01, -1.33, 13.24], [-1.93, 9.11, 15.03], [-3.5, 8.52, 17.34], [-7.17, 1.4, 29.26], [-5.51, 2.16, 26.83], [-7.17, 1.4, 24.27], [-5.53, 2.21, 21.71], [-7.1, 1.4, 19.17], [-9.01, -1.2, 29.26], [-7.34, -0.43, 26.83], [-9.0, -1.2, 24.27], [-7.35, -0.41, 21.64], [-9.05, -1.23, 19.14], [-5.84, -1.49, 29.26], [-4.18, -0.72, 26.83], [-5.84, -1.48, 24.27], [-4.22, -0.72, 21.74], [-5.86, -1.56, 19.2], [-2.18, 3.7, 29.26], [-9.17, -3.02, 26.83], [-2.18, 3.7, 24.27], [-9.11, -3.02, 21.71], [-2.17, 3.61, 19.38], [-7.67, -4.08, 29.26], [-6.01, -3.31, 26.83], [-7.67, -4.08, 24.27], [-6.01, -3.33, 21.7], [-7.69, -4.19, 19.21], [-6.68, 6.87, 29.26], [-5.01, 7.64, 26.83], [-6.67, 6.87, 24.27], [-5.03, 7.66, 21.7], [-6.68, 6.87, 19.18], [-4.01, 1.11, 29.26], [-2.35, 1.88, 26.83], [-4.01, 1.11, 24.27], [-2.35, 1.88, 21.87], [-3.91, 1.18, 19.37], [-0.85, 0.82, 29.26], [-7.84, -5.91, 26.83], [-0.85, 0.82, 24.27], [-7.81, -5.93, 21.74], [-0.94, 0.86, 19.41], [-8.51, 4.28, 29.26], [-6.84, 5.05, 26.83], [-8.5, 4.28, 24.27], [-6.82, 5.05, 21.7], [-8.43, 4.31, 19.19], [-5.34, 3.99, 29.26], [-3.68, 4.76, 26.83], [-5.34, 3.99, 24.27], [-3.67, 4.79, 21.75], [-5.22, 4.03, 19.22], [-2.68, -1.77, 29.26], [-3.18, 10.24, 26.83], [-2.68, -1.77, 24.27], [-3.21, 10.18, 21.72], [-2.8, -1.69, 19.23], [-10.34, 1.68, 29.26], [-8.67, 2.45, 26.83], [-10.33, 1.69, 24.27], [-8.68, 2.45, 21.65], [-10.35, 1.75, 19.18], [-3.51, 6.59, 29.26], [-1.85, 7.35, 26.83], [-3.51, 6.59, 24.27], [-1.83, 7.34, 21.65], [-3.57, 6.61, 19.22]], "relaxed_positions_A": [[-4.33, 0.0, 6.58], [-6.49, -1.25, 7.98], [-4.33, -2.5, 9.96], [-6.49, -3.75, 11.59], [-6.41, -1.15, 13.16], [-4.32, -2.66, 16.46], [-7.59, -2.44, 17.25], [-6.49, 3.75, 6.58], [-8.65, 2.5, 7.98], [-6.49, 1.25, 9.96], [-8.65, 0.0, 11.59], [-8.58, 2.59, 13.12], [-6.59, 1.23, 15.03], [-8.79, 0.59, 17.27], [-2.17, 3.75, 6.58], [-4.33, 2.5, 7.98], [-2.16, 1.25, 9.96], [-4.33, 0.0, 11.59], [-4.51, 2.31, 13.28], [-2.28, 1.89, 16.93], [-5.26, 0.23, 17.33], [-4.33, 7.5, 6.58], [-6.49, 6.25, 7.98], [-4.33, 5.0, 9.96], [-6.49, 3.75, 11.59], [-6.58, 6.3, 13.03], [-5.25, 5.83, 16.51], [-6.81, 3.22, 17.2], [-6.49, -3.75, 6.58], [-8.65, -5.0, 7.98], [-8.65, 5.0, 9.96], [0.0, 0.0, 11.59], [-8.66, -4.97, 13.11], [-6.19, -5.08, 16.48], [-10.29, 3.81, 17.35], [-8.66, 0.0, 6.58], [-2.16, 6.25, 7.98], [-8.65, -2.5, 9.96], [-2.16, 3.75, 11.59], [-3.33, 5.56, 13.49], [-9.56, -1.2, 14.36], [-2.23, 5.24, 17.34], [-0.0, 0.0, 6.58], [-2.16, -1.25, 7.98], [-2.16, 8.74, 9.96], [-4.33, 7.49, 11.59], [-2.02, -1.34, 13.24], [-1.94, 9.11, 15.04], [-3.43, 8.5, 17.34], [-7.17, 1.38, 29.2], [-5.5, 2.15, 26.77], [-7.17, 1.38, 24.21], [-5.52, 2.21, 21.66], [-7.08, 1.38, 19.15], [-9.0, -1.21, 29.2], [-7.33, -0.44, 26.77], [-9.0, -1.21, 24.21], [-7.34, -0.42, 21.61], [-9.06, -1.25, 19.14], [-5.84, -1.5, 29.2], [-4.17, -0.73, 26.77], [-5.83, -1.5, 24.21], [-4.22, -0.74, 21.68], [-5.86, -1.58, 19.16], [-2.18, 3.69, 29.2], [-9.16, -3.04, 26.77], [-2.17, 3.69, 24.21], [-9.12, -3.03, 21.67], [-2.19, 3.6, 19.39], [-7.67, -4.09, 29.2], [-6.0, -3.33, 26.77], [-7.66, -4.09, 24.21], [-6.0, -3.33, 21.64], [-7.68, -4.17, 19.21], [-6.67, 6.86, 29.2], [-5.0, 7.63, 26.77], [-6.67, 6.86, 24.21], [-5.02, 7.65, 21.64], [-6.66, 6.86, 19.16], [-4.01, 1.09, 29.2], [-2.34, 1.86, 26.77], [-4.0, 1.1, 24.21], [-2.34, 1.87, 21.83], [-3.89, 1.15, 19.37], [-0.85, 0.81, 29.2], [-7.83, -5.92, 26.77], [-0.84, 0.81, 24.21], [-7.8, -5.93, 21.69], [-0.91, 0.87, 19.39], [-8.5, 4.27, 29.2], [-6.83, 5.03, 26.77], [-8.5, 4.27, 24.21], [-6.82, 5.05, 21.63], [-8.44, 4.31, 19.16], [-5.34, 3.98, 29.2], [-3.67, 4.75, 26.77], [-5.33, 3.98, 24.21], [-3.69, 4.79, 21.7], [-5.24, 4.02, 19.17], [-2.68, -1.79, 29.2], [-3.17, 10.22, 26.77], [-2.67, -1.79, 24.21], [-3.21, 10.19, 21.67], [-2.77, -1.71, 19.2], [-10.33, 1.67, 29.2], [-8.66, 2.44, 26.77], [-10.33, 1.67, 24.21], [-8.67, 2.46, 21.62], [-10.31, 1.75, 19.17], [-3.51, 6.57, 29.2], [-1.84, 7.34, 26.77], [-3.5, 6.57, 24.21], [-1.84, 7.34, 21.63], [-3.56, 6.59, 19.2]], "largest_force_eV_per_A": 0.039}, "notes_on_the_results": {"warnings": ["The joined cell has rearranged, moving an atom of Bi in Bi₃Se₄ by 1.9 Å, and another search could end elsewhere.", "The crystals have begun to react or mix, and the values include that. These atoms have lost at least half of their shortest bonds to their own crystal, and are bonded to the other: 3 Bi of Bi₃Se₄ (from Se to Hf).", "In the joined cell, through much of the slab of Bi₃Se₄, some distances between neighbours have changed by about 0.9 Å beyond any strain, so it may no longer have the structure that is named."]}, "run_times": ["structure search with the learned potential PET-MAD and D3 (114 atoms): 213 s on 16 vCPUs (AMD EPYC).", "r²SCAN+rVV10 relaxation of a slab in our DFT code, 3 runs (49 to 114 atoms): 22 to 515 s each on 16 vCPUs (AMD EPYC, Intel Xeon).", "r²SCAN+rVV10 single point of a slab in our DFT code, 3 runs (49 to 114 atoms): 53 to 716 s each on 16 vCPUs (Intel Xeon)."]}